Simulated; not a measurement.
{"formula": "Sr3Al2ZrO9", "space_group": "P-3m1", "property": "relaxed structure and formation energy", "method": {"name": "r²SCAN", "program": "dft", "known_error": "On oxides and halides in our tests, it missed measured formation enthalpies by 0.07 eV per atom and volumes by 1% on average. Its competing phases and elements may have used any of our builds. Put on one zero, their energies agreed within 0.13 meV per atom in nine of ten, but about one magnetic run in fifty ended in another state."}, "notes": ["A learned potential took the relaxation's first steps, and DFT finished it. No distortion of lower symmetry was looked for, except any that an order of spins or orbitals brings, so the crystal may be unstable against one.", "The hull is built from a list of measured and predicted phases of these elements, in the same method. Most of those were relaxed by a learned potential and then loosely by DFT, which in a few left the potential's cell as it was.", "In our tests the cohesive energies of 22 transition metals missed by 0.4 eV per atom on average, and a compound carries its elements' errors in proportion.", "The states at the Fermi level are averaged over about 0.1 eV.", "A label such as Sr1 counts that element's sites, in the structure's order.", "The formation energy is relative to fcc Sr (ferromagnetic in r²SCAN, unlike the real metal; the moments lower that metal by about 8 meV per Sr atom), fcc Al, ω-Zr (lower in r²SCAN than its usual form) and O₂ molecules.", "Our list of phases has no other structure of this formula, so none was compared.", "r²SCAN can give a metal moments that are too large, or that the real one lacks, and can choose the wrong order."], "caution": "Some of these results are doubtful; see the notes after them.", "values": {"formation_energy_eV_per_atom": -3.081, "energy_above_hull_meV_per_atom": 87, "cohesive_energy_eV_per_atom": 6.0, "band_gap_eV": 0.0, "states_at_fermi_level_per_eV_per_atom": 0.31, "unenhanced_sommerfeld_coefficient_mJ_per_K2_per_mol_of_atoms": 0.72, "density_g_per_cm3": 5.09, "volume_Å3_per_atom": 12.0, "magnetic_order": "ferromagnetic", "kind_of_order_is_decided_in_this_method": true, "net_moment_μB_per_formula_unit": 1.99, "dimensions_of_bonding": 3, "is_polar": false, "nearest_neighbours_Å": {"Al–O": 1.87, "Zr–O": 2.06, "Sr–O": 2.72}, "neighbours": {"Sr1": "12 O (6 at 2.74 and 6 at 2.77 Å) [SrO₁₂ cuboctahedron]", "Sr2": "12 O (3 at 2.72, 6 at 2.77 and 3 at 2.86 Å) [SrO₁₂ cuboctahedron]", "Al": "6 O (3 at 1.87 and 3 at 1.94 Å) [AlO₆ octahedron]", "Zr": "6 O at 2.06 Å [ZrO₆ octahedron]", "O1": "2 Al at 1.94 Å (180° apart) and 4 Sr (2 at 2.72 and 2 at 2.77 Å)", "O2": "1 Al at 1.87 Å, 1 Zr at 2.06 Å (Al–O–Zr 179°) and 4 Sr (1 at 2.74, 2 at 2.77 and 1 at 2.86 Å)"}, "shortest_distances_of_other_pairs_Å": {"Sr–Al": 3.29, "Sr–Zr": 3.4, "Al–Al": 3.87, "Sr–Sr": 3.88, "Al–Zr": 3.94}, "lowest_mixture_of_other_formulas": [{"formula": "SrAl2O4", "space_group": "P2_1", "share_of_atoms": 0.467, "formation_energy_eV_per_atom": -3.323, "structure_is_from": "the Materials Project"}, {"formula": "SrZrO3", "space_group": "Pnma", "share_of_atoms": 0.333, "formation_energy_eV_per_atom": -3.592, "structure_is_from": "the Materials Project"}, {"formula": "SrO2", "space_group": "C2/c", "share_of_atoms": 0.2, "formation_energy_eV_per_atom": -2.097, "structure_is_from": "OQMD"}], "energy_above_that_mixture_meV_per_atom": 87}, "structure": {"cell": {"a": 5.533, "c": 6.79}, "sites": [["Sr", "1a", 0, 0, 0], ["Sr", "2d", "1/3", "2/3", 0.3237], ["Al", "2d", "1/3", "2/3", 0.8386], ["Zr", "1b", 0, 0, 0.5], ["O", "3e", 0.5, 0, 0], ["O", "6i", 0.1739, 0.8261, 0.6796]], "relaxed_in": "r²SCAN", "before_relaxation": {"source": "a calculated one from the Alexandria database", "space_group": "P-3m1", "cell": {"a": 5.583, "c": 6.876}, "sites": [["Sr", "1a", 0, 0, 0], ["Sr", "2d", "1/3", "2/3", 0.3204], ["Al", "2d", "1/3", "2/3", 0.8404], ["Zr", "1b", 0, 0, 0.5], ["O", "3e", 0.5, 0, 0], ["O", "6i", 0.1743, 0.8257, 0.6798]]}}, "notes_on_the_results": {"notes": ["Through its 12 O, Sr1 shares faces with 6 Sr, 6 Al and 2 Zr, and corners with 12 Sr. Through its 12 O, Sr2 shares faces with 6 Sr, 5 Al and 3 Zr, and corners with 12 Sr. Through its 6 O, Al shares faces with 8 Sr, and corners with 3 Al (Al–O–Al 180°) and 3 Zr. Through its 6 O, Zr shares faces with 8 Sr, and corners with 6 Al.", "The SrO₂ in the mixture lies 9 meV per atom below a measured form, which is in space group I4/mmm (COD 1010114).", "Its Fermi level lies about 0.6 eV below a gap of about 4.7 eV, with 2 holes between them for every 15 atoms. The crystal's carriers and moments are those of holes in its anions' p bands. A functional without exact exchange spreads such holes too far, and so can a hybrid on the same symmetric structure. A real crystal would probably trap them, on single anions or in bonds between two, and not be a magnetic metal."]}, "run_times": {"relaxation_and_ground_state": ["The learned potential PET-MAD, first guess at the structure, which DFT may not use (15 atoms): 18 s on 4 vCPUs (AMD EPYC).", "r²SCAN single point, 4 runs (15 atoms): from 9 s (135 k-points, light settings) to 14 s (144 k-points, spin-polarised, light settings) on 4 vCPUs (AMD EPYC), summing to 47 s.", "r²SCAN single point, 8 runs (spin-polarised): from 8 s (15 atoms, 135 k-points, light settings) to 40 s (30 atoms, 72 k-points, light settings) on 16 vCPUs (AMD EPYC), summing to 2.5 min.", "r²SCAN relaxation (15 atoms, 288 k-points, spin-polarised, 5 steps): 14 s on 16 vCPUs (AMD EPYC).", "r²SCAN single point (30 atoms, 72 k-points, spin-polarised, light settings): 35 s on 16 vCPUs (AMD EPYC).", "r²SCAN single point with band energies, 3 runs (15 atoms, 486 k-points, spin-polarised): from 12 s (bands at 17 k-points) to 21 s (bands at 131 k-points) on 16 vCPUs (AMD EPYC), summing to 45 s.", "Together these used 70 vCPU-minutes."]}}